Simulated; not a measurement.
{"formula": "VP2O6", "space_group": "C2/c", "property": "band gap and magnetic moments under pressure", "method": {"name": "r²SCAN+U (U = 1 eV on V), from cells of slightly less and more volume with the shape and atoms relaxed, at 0 K", "program": "dft", "known_error": "In our tests of r²SCAN on nine mostly stiff crystals without moments, the gap's dE/d ln V was on average 1.0 eV from the measured one and its dE/dP 7 meV per GPa, though a soft crystal's error per GPa can be many times that, and those tests say nothing of a magnet's slopes."}, "notes": ["The remaining notes are on the crystal's structure and ground state.", "In our tests on oxides, the gap in r²SCAN with a U missed measured ones by 0.5 eV on average, and was about as often too wide as too narrow.", "r²SCAN+U can choose the wrong magnetic order, or give one to a crystal that really has none."], "caution": "Some of these results are doubtful; see the notes after them.", "values": {"gap_slope_with_pressure_meV_per_GPa": 0.1, "gap_slope_with_log_volume_eV": -0.01, "least_direct_gap_slope_with_log_volume_eV": -0.01, "log_moment_slope_with_log_volume": 0.16, "hydrostatic_bulk_modulus_GPa": 87.4}, "structure": {"cell": {"a": 9.903, "b": 8.915, "c": 4.987, "beta": 107.14}, "sites": [["V", "4e", 0, 0.1018, 0.25], ["P", "8f", 0.21, 0.4094, 0.2341], ["O", "8f", 0.1314, 0.0757, 0.6728], ["O", "8f", 0.1481, 0.2576, 0.1941], ["O", "8f", 0.1476, 0.4973, 0.4519]], "relaxed_in": "r²SCAN+U (U = 1 eV on V)", "starting_structure": "a calculated one from the Alexandria database"}, "ground_state": {"method": "r²SCAN+U", "program": "dft", "energy_above_hull_meV_per_atom": 16, "band_gap_eV": 3.2, "magnetic_order": "antiferromagnetic"}, "notes_on_the_results": {"notes": ["With 2% less and more volume (steps of 0.02 in ln V), and the shape and atoms relaxed, in the same magnetic order, the pressure changes by +1.83 and −1.67 GPa, which is a bulk modulus of 87.4 GPa. Each 1% of volume changes a by 0.26%, b by 0.43% and c by 0.24%, and the angles too.", "The r²SCAN+U gap changes by +2 meV when squeezed and by +2 meV when stretched, so dE/d ln V is −0.01 eV and dE/dP is 0.1 meV per GPa. The two sides differ, so that slope is rough.", "The gap stays direct, so the least direct gap has nearly the same slope.", "The integral of the spin density's size, which is 0.33 μB per atom, changes by −0.33% when squeezed and by +0.30% when stretched, so d ln m/d ln V is 0.16.", "A slope of under 1 eV in the volume is within the method's error, so even its sign is unsure.", "The remaining notes are on the crystal's structure and ground state.", "Learned potentials relaxed some other structures of this formula and put them higher, and DFT didn't calculate them, so one may still be lower."]}, "run_times": {"this_property": ["r²SCAN+U relaxation in a fixed cell, 9 runs (36 atoms, 96 k-points, spin-polarised): from 43 s (2 steps) to 1.9 min (7 steps) on 16 vCPUs (AMD EPYC), summing to 10 min.", "r²SCAN+U single point with band energies, 3 runs (36 atoms, 96 k-points, bands at 56 k-points, spin-polarised): 40 to 49 s each on 16 vCPUs (AMD EPYC), summing to 2.2 min.", "Together these used 3.2 vCPU-hours."]}}